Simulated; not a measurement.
{"material": "amorphous NbScO₄ on GaN", "family": "amorphous insulators on GaN and silicon carbide", "design": {"channel": "GaN", "host": "Sc", "guest": "Nb", "share": 0.5, "nitrogen": 0}, "what": "one periodic stack of amorphous NbScO₄ and GaN(0001), with two interfaces", "formula": "Ga120Nb18Sc18H18N120O81", "method": "Quenched from the melt with the learned potential PET-MAD, and partly relaxed in r²SCAN with the channel's inner planes held. The barriers use this stack's line-up, HSE06 edges for the channel, and dielectric-dependent PBE0 edges for the vibrating glass. The channel is two mirrored halves, whose backs are capped with hydrogen and face each other across a gap.", "check_against_measurements": {"summary": "Barriers for holes were compared with 18 photoemission values from three groups, mostly of simple oxides on GaN. A change of insulator within one group's values was 0.63 eV off, against 1.03 eV for predicting no change, but among the metal oxides alone it was hardly better than predicting no change. Barriers for electrons failed the same check (1.6 eV off, no better than no change), and oxynitrides, the interface's own dipole and the other properties are unchecked.", "properties": {"barrier for holes": {"bar": "missed, with an error in a change of 0.63 eV, where 0.5 was allowed and predicting no change gives 1.03", "least_change_taken_as_resolved": "0.65 eV"}}, "failed": {"barrier for electrons": "an error in a change of 1.63 eV, against a bar of 0.50 and 1.60 for predicting no change"}}, "known_limit": "Against 12 measured cases on GaN and SiC, ten of this method's conduction edges were within about 0.8 eV, as often high as low. MgO's was about 3 eV too low, and that of an oxide of Al and Ti 1.5 eV too high. So a change in the barrier for electrons between insulators was no better than predicting none.", "caveats": ["By our own rule, a cell is partly crystallised if its cations' strongest Bragg peak is over half a perfect crystal's. Glassy ones have 0.15 to 0.4 of it, and some lie between.", "The hybrid's gaps of these glasses can miss those of real films by about 2 eV either way. Silica's is 9.9 eV against a measured 8.9 (Afanas'ev and Stesmans, 2000), and MgO's barriers on GaN are 2.3 eV for holes and 0.1 for electrons, against a measured 1.2 and 2.8 (Supardan and colleagues, 2019)."], "quench_ps": 13.8, "partly_crystallised": false, "strongest_bragg_peak_of_the_cations": 0.315, "barriers_ev": {"electrons": 1.231, "holes": 1.147}, "r2scan_gap_at_one_k_point_ev": 2.325, "largest_force_left_ev_angstrom": 0.299, "structure_from_learned_potential": {"lattice_angstrom": [[9.567, 5.524, 0.0], [-9.567, 5.524, 0.0], [0.0, 0.0, 52.576]], "sites_fractional": [["Ga", 0.0039, 0.5025, 0.5337], ["Ga", 0.1645, 0.8327, 0.5331], ["Ga", 0.0027, 0.0013, 0.5331], ["Ga", 0.1673, 0.3327, 0.5334], ["Ga", 0.3324, 0.6657, 0.5333], ["Ga", 0.3321, 0.1637, 0.5335], ["Ga", 0.5002, 0.4995, 0.5353], ["Ga", 0.6668, 0.8311, 0.5333], ["Ga", 0.4989, 0.0, 0.5327], ["Ga", 0.6691, 0.3337, 0.5328], ["Ga", 0.8331, 0.6629, 0.5333], ["Ga", 0.8317, 0.1642, 0.5329], ["N", 0.1686, 0.6679, 0.5211], ["N", 0.3334, 0.9992, 0.521], ["N", 0.1682, 0.1673, 0.521], ["N", 0.334, 0.4994, 0.5218], ["N", 0.4997, 0.8323, 0.5216], ["N", 0.4992, 0.3327, 0.5219], ["N", 0.6661, 0.6647, 0.5219], ["N", 0.8338, 0.9975, 0.5214], ["N", 0.6656, 0.1656, 0.5209], ["N", 0.8366, 0.499, 0.5208], ["N", 0.9977, 0.8326, 0.521], ["N", 0.9995, 0.3323, 0.5221], ["Ga", 0.1669, 0.6669, 0.4842], ["Ga", 0.3333, 0.0001, 0.4841], ["Ga", 0.167, 0.1667, 0.4841], ["Ga", 0.3339, 0.4998, 0.4845], ["Ga", 0.4998, 0.8331, 0.4843], ["Ga", 0.4997, 0.3335, 0.4846], ["Ga", 0.6665, 0.666, 0.4846], ["Ga", 0.8335, 0.9994, 0.4842], ["Ga", 0.6664, 0.1667, 0.484], ["Ga", 0.834, 0.5, 0.4841], ["Ga", 0.9996, 0.8332, 0.4842], ["Ga", 1.0, 0.3334, 0.4845], ["N", 0.0, 0.5, 0.4721], ["N", 0.1667, 0.8333, 0.4721], ["N", 0.0, 0.0, 0.4721], ["N", 0.1667, 0.3333, 0.4721], ["N", 0.3333, 0.6667, 0.4721], ["N", 0.3333, 0.1667, 0.4721], ["N", 0.5, 0.5, 0.4721], ["N", 0.6667, 0.8333, 0.4721], ["N", 0.5, 0.0, 0.4721], ["N", 0.6667, 0.3333, 0.4721], ["N", 0.8333, 0.6667, 0.4721], ["N", 0.8333, 0.1667, 0.4721], ["Ga", 0.0, 0.5, 0.4349], ["Ga", 0.1667, 0.8333, 0.4349], ["Ga", 0.0, 0.0, 0.4349], ["Ga", 0.1667, 0.3333, 0.4349], ["Ga", 0.3333, 0.6667, 0.4349], ["Ga", 0.3333, 0.1667, 0.4349], ["Ga", 0.5, 0.5, 0.4349], ["Ga", 0.6667, 0.8333, 0.4349], ["Ga", 0.5, 0.0, 0.4349], ["Ga", 0.6667, 0.3333, 0.4349], ["Ga", 0.8333, 0.6667, 0.4349], ["Ga", 0.8333, 0.1667, 0.4349], ["N", 0.1667, 0.6667, 0.4227], ["N", 0.3333, 1.0, 0.4227], ["N", 0.1667, 0.1667, 0.4227], ["N", 0.3333, 0.5, 0.4227], ["N", 0.5, 0.8333, 0.4227], ["N", 0.5, 0.3333, 0.4227], ["N", 0.6667, 0.6667, 0.4227], ["N", 0.8333, 1.0, 0.4227], ["N", 0.6667, 0.1667, 0.4227], ["N", 0.8333, 0.5, 0.4227], ["N", 0.0, 0.8333, 0.4227], ["N", 1.0, 0.3333, 0.4227], ["Ga", 0.1667, 0.6667, 0.3855], ["Ga", 0.3333, 1.0, 0.3855], ["Ga", 0.1667, 0.1667, 0.3855], ["Ga", 0.3333, 0.5, 0.3855], ["Ga", 0.5, 0.8333, 0.3855], ["Ga", 0.5, 0.3333, 0.3855], ["Ga", 0.6667, 0.6667, 0.3855], ["Ga", 0.8333, 1.0, 0.3855], ["Ga", 0.6667, 0.1667, 0.3855], ["Ga", 0.8333, 0.5, 0.3855], ["Ga", 0.0, 0.8333, 0.3855], ["Ga", 1.0, 0.3333, 0.3855], ["N", 0.0, 0.5, 0.3733], ["N", 0.1667, 0.8333, 0.3733], ["N", 0.0, 0.0, 0.3733], ["N", 0.1667, 0.3333, 0.3733], ["N", 0.3333, 0.6667, 0.3733], ["N", 0.3333, 0.1667, 0.3733], ["N", 0.5, 0.5, 0.3733], ["N", 0.6667, 0.8333, 0.3733], ["N", 0.5, 0.0, 0.3733], ["N", 0.6667, 0.3333, 0.3733], ["N", 0.8333, 0.6667, 0.3733], ["N", 0.8333, 0.1667, 0.3733], ["Ga", 0.0, 0.5, 0.3361], ["Ga", 0.1667, 0.8333, 0.3361], ["Ga", 0.0, 0.0, 0.3361], ["Ga", 0.1667, 0.3333, 0.3361], ["Ga", 0.3333, 0.6667, 0.3361], ["Ga", 0.3333, 0.1667, 0.3361], ["Ga", 0.5, 0.5, 0.3361], ["Ga", 0.6667, 0.8333, 0.3361], ["Ga", 0.5, 0.0, 0.3361], ["Ga", 0.6667, 0.3333, 0.3361], ["Ga", 0.8333, 0.6667, 0.3361], ["Ga", 0.8333, 0.1667, 0.3361], ["N", 0.1667, 0.6667, 0.3239], ["N", 0.3333, 1.0, 0.3239], ["N", 0.1667, 0.1667, 0.3239], ["N", 0.3333, 0.5, 0.3239], ["N", 0.5, 0.8333, 0.3239], ["N", 0.5, 0.3333, 0.3239], ["N", 0.6667, 0.6667, 0.3239], ["N", 0.8333, 1.0, 0.3239], ["N", 0.6667, 0.1667, 0.3239], ["N", 0.8333, 0.5, 0.3239], ["N", 0.0, 0.8333, 0.3239], ["N", 1.0, 0.3333, 0.3239], ["H", 0.3333, 1.0, 0.3045], ["H", 0.1667, 0.1667, 0.3045], ["H", 0.3333, 0.5, 0.3045], ["H", 0.5, 0.8333, 0.3045], ["H", 0.6667, 0.6667, 0.3045], ["H", 0.6667, 0.1667, 0.3045], ["H", 0.8333, 0.5, 0.3045], ["H", 0.0, 0.8333, 0.3045], ["H", 1.0, 0.3333, 0.3045], ["Ga", 0.9981, 0.5008, 0.9979], ["Ga", 0.1645, 0.8335, 0.0016], ["Ga", 0.9956, 0.9973, 0.001], ["Ga", 0.1707, 0.3361, 0.9984], ["Ga", 0.3304, 0.6638, 0.0009], ["Ga", 0.3399, 0.1757, 0.998], ["Ga", 0.5, 0.5034, 0.0023], ["Ga", 0.6623, 0.8315, 0.0027], ["Ga", 0.4999, 0.001, 0.9987], ["Ga", 0.6684, 0.3326, 0.9996], ["Ga", 0.8312, 0.6648, 0.0001], ["Ga", 0.8365, 0.1689, 0.001], ["N", 0.162, 0.6656, 0.0123], ["N", 0.3336, 0.0043, 0.0109], ["N", 0.167, 0.1657, 0.0105], ["N", 0.3327, 0.5007, 0.0135], ["N", 0.4955, 0.8342, 0.0125], ["N", 0.5049, 0.3367, 0.0126], ["N", 0.669, 0.6686, 0.013], ["N", 0.832, 0.0001, 0.0133], ["N", 0.6661, 0.165, 0.0118], ["N", 0.8332, 0.4991, 0.0119], ["N", 0.998, 0.8322, 0.0127], ["N", 0.0029, 0.3371, 0.0114], ["Ga", 0.1653, 0.6657, 0.0493], ["Ga", 0.334, 0.0014, 0.0488], ["Ga", 0.1675, 0.1671, 0.0486], ["Ga", 0.3328, 0.4999, 0.0498], ["Ga", 0.4987, 0.8336, 0.0495], ["Ga", 0.5009, 0.3333, 0.0494], ["Ga", 0.6675, 0.6667, 0.0499], ["Ga", 0.8336, 0.0004, 0.05], ["Ga", 0.6664, 0.1663, 0.0491], ["Ga", 0.8338, 0.4997, 0.049], ["Ga", 0.9995, 0.833, 0.0497], ["Ga", 0.0013, 0.3348, 0.0488], ["N", 0.0, 0.5, 0.0616], ["N", 0.1667, 0.8333, 0.0616], ["N", 0.0, 0.0, 0.0616], ["N", 0.1667, 0.3333, 0.0616], ["N", 0.3333, 0.6667, 0.0616], ["N", 0.3333, 0.1667, 0.0616], ["N", 0.5, 0.5, 0.0616], ["N", 0.6667, 0.8333, 0.0616], ["N", 0.5, 0.0, 0.0616], ["N", 0.6667, 0.3333, 0.0616], ["N", 0.8333, 0.6667, 0.0616], ["N", 0.8333, 0.1667, 0.0616], ["Ga", 0.0, 0.5, 0.0988], ["Ga", 0.1667, 0.8333, 0.0988], ["Ga", 0.0, 0.0, 0.0988], ["Ga", 0.1667, 0.3333, 0.0988], ["Ga", 0.3333, 0.6667, 0.0988], ["Ga", 0.3333, 0.1667, 0.0988], ["Ga", 0.5, 0.5, 0.0988], ["Ga", 0.6667, 0.8333, 0.0988], ["Ga", 0.5, 0.0, 0.0988], ["Ga", 0.6667, 0.3333, 0.0988], ["Ga", 0.8333, 0.6667, 0.0988], ["Ga", 0.8333, 0.1667, 0.0988], ["N", 0.1667, 0.6667, 0.111], ["N", 0.3333, 1.0, 0.111], ["N", 0.1667, 0.1667, 0.111], ["N", 0.3333, 0.5, 0.111], ["N", 0.5, 0.8333, 0.111], ["N", 0.5, 0.3333, 0.111], ["N", 0.6667, 0.6667, 0.111], ["N", 0.8333, 1.0, 0.111], ["N", 0.6667, 0.1667, 0.111], ["N", 0.8333, 0.5, 0.111], ["N", 0.0, 0.8333, 0.111], ["N", 1.0, 0.3333, 0.111], ["Ga", 0.1667, 0.6667, 0.1482], ["Ga", 0.3333, 1.0, 0.1482], ["Ga", 0.1667, 0.1667, 0.1482], ["Ga", 0.3333, 0.5, 0.1482], ["Ga", 0.5, 0.8333, 0.1482], ["Ga", 0.5, 0.3333, 0.1482], ["Ga", 0.6667, 0.6667, 0.1482], ["Ga", 0.8333, 1.0, 0.1482], ["Ga", 0.6667, 0.1667, 0.1482], ["Ga", 0.8333, 0.5, 0.1482], ["Ga", 0.0, 0.8333, 0.1482], ["Ga", 1.0, 0.3333, 0.1482], ["N", 0.0, 0.5, 0.1604], ["N", 0.1667, 0.8333, 0.1604], ["N", 0.0, 0.0, 0.1604], ["N", 0.1667, 0.3333, 0.1604], ["N", 0.3333, 0.6667, 0.1604], ["N", 0.3333, 0.1667, 0.1604], ["N", 0.5, 0.5, 0.1604], ["N", 0.6667, 0.8333, 0.1604], ["N", 0.5, 0.0, 0.1604], ["N", 0.6667, 0.3333, 0.1604], ["N", 0.8333, 0.6667, 0.1604], ["N", 0.8333, 0.1667, 0.1604], ["Ga", 0.0, 0.5, 0.1976], ["Ga", 0.1667, 0.8333, 0.1976], ["Ga", 0.0, 0.0, 0.1976], ["Ga", 0.1667, 0.3333, 0.1976], ["Ga", 0.3333, 0.6667, 0.1976], ["Ga", 0.3333, 0.1667, 0.1976], ["Ga", 0.5, 0.5, 0.1976], ["Ga", 0.6667, 0.8333, 0.1976], ["Ga", 0.5, 0.0, 0.1976], ["Ga", 0.6667, 0.3333, 0.1976], ["Ga", 0.8333, 0.6667, 0.1976], ["Ga", 0.8333, 0.1667, 0.1976], ["N", 0.1667, 0.6667, 0.2098], ["N", 0.3333, 1.0, 0.2098], ["N", 0.1667, 0.1667, 0.2098], ["N", 0.3333, 0.5, 0.2098], ["N", 0.5, 0.8333, 0.2098], ["N", 0.5, 0.3333, 0.2098], ["N", 0.6667, 0.6667, 0.2098], ["N", 0.8333, 1.0, 0.2098], ["N", 0.6667, 0.1667, 0.2098], ["N", 0.8333, 0.5, 0.2098], ["N", 0.0, 0.8333, 0.2098], ["N", 1.0, 0.3333, 0.2098], ["H", 0.3333, 1.0, 0.2292], ["H", 0.1667, 0.1667, 0.2292], ["H", 0.3333, 0.5, 0.2292], ["H", 0.5, 0.8333, 0.2292], ["H", 0.6667, 0.6667, 0.2292], ["H", 0.6667, 0.1667, 0.2292], ["H", 0.8333, 0.5, 0.2292], ["H", 0.0, 0.8333, 0.2292], ["H", 1.0, 0.3333, 0.2292], ["O", 0.3209, 0.646, 0.569], ["O", 0.8346, 0.8457, 0.6123], ["O", 0.0309, 0.5282, 0.8765], ["Nb", 0.0879, 0.302, 0.8179], ["O", 0.8137, 0.3528, 0.9177], ["Sc", 0.3858, 0.6451, 0.8946], ["O", 0.1638, 0.9208, 0.8786], ["O", 0.2695, 0.1827, 0.8759], ["Nb", 0.8214, 0.4817, 0.9407], ["O", 0.1831, 0.1078, 0.7538], ["O", 0.771, 0.1134, 0.8796], ["O", 0.8506, 0.1487, 0.9663], ["Nb", 0.7839, 0.9797, 0.9488], ["O", 0.7016, 0.3264, 0.9645], ["Nb", 0.1563, 0.1819, 0.5905], ["O", 0.0358, 0.8516, 0.7152], ["Nb", 0.2891, 0.0719, 0.9037], ["O", 0.9469, 0.9461, 0.9663], ["Sc", 0.0774, 0.0256, 0.8574], ["O", 0.7037, 0.892, 0.6567], ["Sc", 0.8694, 0.0049, 0.6354], ["O", 0.0469, 0.8903, 0.8291], ["O", 0.1249, 0.1697, 0.8282], ["O", 0.6782, 0.3498, 0.5675], ["O", 0.9331, 0.7914, 0.6596], ["O", 0.1516, 0.8347, 0.9649], ["O", 0.7299, 0.0655, 0.6181], ["Sc", 0.7659, 0.6748, 0.6325], ["O", 0.2884, 0.5263, 0.614], ["O", 0.4886, 0.0029, 0.963], ["O", 0.6784, 0.0196, 0.9258], ["O", 0.0342, 0.1642, 0.6144], ["O", 0.1609, 0.8486, 0.5673], ["Sc", 0.0979, 0.7816, 0.6381], ["Nb", 0.0698, 0.94, 0.6819], ["Nb", 0.128, 0.8203, 0.8085], ["O", 0.3721, 0.4881, 0.9188], ["O", 0.9922, 0.4437, 0.6141], ["O", 0.8443, 0.9137, 0.9199], ["Nb", 0.7597, 0.9451, 0.8887], ["O", 0.0255, 0.0165, 0.5685], ["Sc", 0.4899, 0.6489, 0.5937], ["O", 0.0308, 0.2693, 0.7837], ["O", 0.2337, 0.4848, 0.8218], ["O", 0.9849, 0.2935, 0.6663], ["Sc", 0.5736, 0.9355, 0.6434], ["Sc", 0.9821, 0.8339, 0.5878], ["O", 0.4814, 0.1639, 0.9123], ["Nb", 0.0498, 0.9268, 0.7484], ["O", 0.9926, 0.3436, 0.8437], ["Sc", 0.8421, 0.4975, 0.5892], ["O", 0.8673, 0.9178, 0.866], ["O", 0.4755, 0.3217, 0.6552], ["Nb", 0.1127, 0.2444, 0.686], ["Nb", 0.9593, 0.4279, 0.6497], ["O", 0.6412, 0.8249, 0.5691], ["O", 0.6326, 0.4551, 0.9312], ["Nb", 0.0019, 0.8302, 0.9457], ["Sc", 0.3252, 0.8266, 0.9469], ["O", 0.0425, 0.1878, 0.879], ["Nb", 0.5802, 0.2561, 0.6408], ["Sc", 0.0535, 0.1904, 0.7519], ["O", 0.9875, 0.4957, 0.9615], ["Sc", 0.1509, 0.7406, 0.8938], ["O", 0.0696, 0.2803, 0.7186], ["Sc", 0.3125, 0.9819, 0.5905], ["O", 0.9175, 0.9796, 0.7503], ["O", 0.2658, 0.387, 0.6707], ["O", 0.2875, 0.7175, 0.8676], ["O", 0.5068, 0.8313, 0.6096], ["O", 0.1785, 0.1244, 0.6985], ["O", 0.2812, 0.2337, 0.9213], ["O", 0.4934, 0.9928, 0.5691], ["O", 0.0471, 0.807, 0.7741], ["O", 0.3274, 0.2939, 0.6094], ["Nb", 0.4461, 0.3937, 0.9428], ["O", 0.1601, 0.3162, 0.5687], ["O", 0.5804, 0.7934, 0.8876], ["O", 0.8466, 0.6559, 0.9649], ["O", 0.5011, 0.5252, 0.9677], ["O", 0.3015, 0.6633, 0.9668], ["O", 0.2069, 0.9281, 0.666], ["O", 0.7751, 0.3775, 0.6549], ["O", 0.0029, 0.0628, 0.6661], ["O", 0.0234, 0.5207, 0.5689], ["O", 0.3027, 0.9396, 0.807], ["O", 0.4854, 0.1563, 0.6105], ["O", 0.3298, 0.1569, 0.5692], ["O", 0.2511, 0.6613, 0.9187], ["Nb", 0.1577, 0.5596, 0.8491], ["Sc", 0.3813, 0.4248, 0.6389], ["O", 0.7893, 0.1196, 0.5667], ["O", 0.3975, 0.2387, 0.9647], ["O", 0.0816, 0.3521, 0.9134], ["O", 0.1049, 0.6493, 0.8249], ["O", 0.2186, 0.7448, 0.6108], ["Sc", 0.511, 0.332, 0.5877], ["Nb", 0.6438, 0.983, 0.5861], ["Nb", 0.2133, 0.3122, 0.8946], ["O", 0.1164, 0.9742, 0.925], ["O", 0.9288, 0.6666, 0.6149], ["O", 0.2711, 0.4709, 0.8724], ["O", 0.2011, 0.3609, 0.9646], ["O", 0.3008, 0.9052, 0.9148], ["O", 0.672, 0.4285, 0.6143], ["Nb", 0.179, 0.58, 0.5952], ["O", 0.0708, 0.6077, 0.6594], ["O", 0.9645, 0.674, 0.9224], ["O", 0.848, 0.6568, 0.5679], ["O", 0.5026, 0.5013, 0.5705], ["Sc", 0.6143, 0.1585, 0.9365], ["Sc", 0.934, 0.3039, 0.885], ["Sc", 0.1653, 0.4862, 0.9445], ["O", 0.6512, 0.8363, 0.9675], ["O", 0.555, 0.5948, 0.626], ["O", 0.1507, 0.9568, 0.6116], ["O", 0.5547, 0.0958, 0.6571]]}, "structure_after_r2scan": {"lattice_angstrom": [[9.567, 5.524, 0.0], [-9.567, 5.524, 0.0], [0.0, 0.0, 52.576]], "sites_fractional": [["Ga", 0.0029, 0.5024, 0.5343], ["Ga", 0.1632, 0.8324, 0.5335], ["Ga", 0.0025, 0.002, 0.5327], ["Ga", 0.1681, 0.331, 0.5334], ["Ga", 0.331, 0.6655, 0.5335], ["Ga", 0.3317, 0.163, 0.5334], ["Ga", 0.4999, 0.4987, 0.5353], ["Ga", 0.6654, 0.83, 0.5334], ["Ga", 0.4991, 0.9997, 0.533], ["Ga", 0.67, 0.3352, 0.5329], ["Ga", 0.8332, 0.6636, 0.5334], ["Ga", 0.8312, 0.1631, 0.5333], ["N", 0.1672, 0.6674, 0.5213], ["N", 0.333, 0.9982, 0.5212], ["N", 0.1686, 0.1665, 0.5206], ["N", 0.3338, 0.4998, 0.5219], ["N", 0.4988, 0.8319, 0.5216], ["N", 0.4991, 0.3324, 0.5219], ["N", 0.6656, 0.6642, 0.5219], ["N", 0.8325, 0.9967, 0.5214], ["N", 0.6659, 0.1658, 0.5212], ["N", 0.8375, 0.5002, 0.5209], ["N", 0.9976, 0.833, 0.5209], ["N", 0.9996, 0.3319, 0.5226], ["Ga", 0.1667, 0.6668, 0.4844], ["Ga", 0.3332, 0.9998, 0.4843], ["Ga", 0.1672, 0.1667, 0.484], ["Ga", 0.3339, 0.5, 0.4847], ["Ga", 0.4996, 0.833, 0.4844], ["Ga", 0.4996, 0.3335, 0.4847], ["Ga", 0.6665, 0.666, 0.4847], ["Ga", 0.8333, 0.9993, 0.4843], ["Ga", 0.6664, 0.1667, 0.4842], ["Ga", 0.8344, 0.5004, 0.4842], ["Ga", 0.9995, 0.8332, 0.4843], ["Ga", 1.0, 0.3335, 0.4848], ["N", 0.0, 0.5, 0.4721], ["N", 0.1667, 0.8333, 0.4721], ["N", 0.0, 0.0, 0.4721], ["N", 0.1667, 0.3333, 0.4721], ["N", 0.3333, 0.6667, 0.4721], ["N", 0.3333, 0.1667, 0.4721], ["N", 0.5, 0.5, 0.4721], ["N", 0.6667, 0.8333, 0.4721], ["N", 0.5, 0.0, 0.4721], ["N", 0.6667, 0.3333, 0.4721], ["N", 0.8333, 0.6667, 0.4721], ["N", 0.8333, 0.1667, 0.4721], ["Ga", 0.0, 0.5, 0.4349], ["Ga", 0.1667, 0.8333, 0.4349], ["Ga", 0.0, 0.0, 0.4349], ["Ga", 0.1667, 0.3333, 0.4349], ["Ga", 0.3333, 0.6667, 0.4349], ["Ga", 0.3333, 0.1667, 0.4349], ["Ga", 0.5, 0.5, 0.4349], ["Ga", 0.6667, 0.8333, 0.4349], ["Ga", 0.5, 0.0, 0.4349], ["Ga", 0.6667, 0.3333, 0.4349], ["Ga", 0.8333, 0.6667, 0.4349], ["Ga", 0.8333, 0.1667, 0.4349], ["N", 0.1667, 0.6667, 0.4227], ["N", 0.3333, 1.0, 0.4227], ["N", 0.1667, 0.1667, 0.4227], ["N", 0.3333, 0.5, 0.4227], ["N", 0.5, 0.8333, 0.4227], ["N", 0.5, 0.3333, 0.4227], ["N", 0.6667, 0.6667, 0.4227], ["N", 0.8333, 1.0, 0.4227], ["N", 0.6667, 0.1667, 0.4227], ["N", 0.8333, 0.5, 0.4227], ["N", 0.0, 0.8333, 0.4227], ["N", 1.0, 0.3333, 0.4227], ["Ga", 0.1667, 0.6667, 0.3855], ["Ga", 0.3333, 1.0, 0.3855], ["Ga", 0.1667, 0.1667, 0.3855], ["Ga", 0.3333, 0.5, 0.3855], ["Ga", 0.5, 0.8333, 0.3855], ["Ga", 0.5, 0.3333, 0.3855], ["Ga", 0.6667, 0.6667, 0.3855], ["Ga", 0.8333, 1.0, 0.3855], ["Ga", 0.6667, 0.1667, 0.3855], ["Ga", 0.8333, 0.5, 0.3855], ["Ga", 0.0, 0.8333, 0.3855], ["Ga", 1.0, 0.3333, 0.3855], ["N", 0.0, 0.5, 0.3733], ["N", 0.1667, 0.8333, 0.3733], ["N", 0.0, 0.0, 0.3733], ["N", 0.1667, 0.3333, 0.3733], ["N", 0.3333, 0.6667, 0.3733], ["N", 0.3333, 0.1667, 0.3733], ["N", 0.5, 0.5, 0.3733], ["N", 0.6667, 0.8333, 0.3733], ["N", 0.5, 0.0, 0.3733], ["N", 0.6667, 0.3333, 0.3733], ["N", 0.8333, 0.6667, 0.3733], ["N", 0.8333, 0.1667, 0.3733], ["Ga", 0.0, 0.5, 0.3361], ["Ga", 0.1667, 0.8333, 0.3361], ["Ga", 0.0, 0.0, 0.3361], ["Ga", 0.1667, 0.3333, 0.3361], ["Ga", 0.3333, 0.6667, 0.3361], ["Ga", 0.3333, 0.1667, 0.3361], ["Ga", 0.5, 0.5, 0.3361], ["Ga", 0.6667, 0.8333, 0.3361], ["Ga", 0.5, 0.0, 0.3361], ["Ga", 0.6667, 0.3333, 0.3361], ["Ga", 0.8333, 0.6667, 0.3361], ["Ga", 0.8333, 0.1667, 0.3361], ["N", 0.1667, 0.6667, 0.3239], ["N", 0.3333, 1.0, 0.3239], ["N", 0.1667, 0.1667, 0.3239], ["N", 0.3333, 0.5, 0.3239], ["N", 0.5, 0.8333, 0.3239], ["N", 0.5, 0.3333, 0.3239], ["N", 0.6667, 0.6667, 0.3239], ["N", 0.8333, 1.0, 0.3239], ["N", 0.6667, 0.1667, 0.3239], ["N", 0.8333, 0.5, 0.3239], ["N", 0.0, 0.8333, 0.3239], ["N", 1.0, 0.3333, 0.3239], ["H", 0.3333, 1.0, 0.3045], ["H", 0.1667, 0.1667, 0.3045], ["H", 0.3333, 0.5, 0.3045], ["H", 0.5, 0.8333, 0.3045], ["H", 0.6667, 0.6667, 0.3045], ["H", 0.6667, 0.1667, 0.3045], ["H", 0.8333, 0.5, 0.3045], ["H", 0.0, 0.8333, 0.3045], ["H", 1.0, 0.3333, 0.3045], ["Ga", 0.9987, 0.5006, 0.9981], ["Ga", 0.1674, 0.8341, 0.0022], ["Ga", 0.9954, 0.9966, 0.0005], ["Ga", 0.1705, 0.3362, 0.9983], ["Ga", 0.3311, 0.6642, 0.001], ["Ga", 0.3409, 0.1758, 0.9978], ["Ga", 0.5002, 0.503, 0.0016], ["Ga", 0.6635, 0.8326, 0.0018], ["Ga", 0.5006, 0.002, 0.9992], ["Ga", 0.6699, 0.3332, 0.9998], ["Ga", 0.832, 0.6648, 0.0005], ["Ga", 0.8375, 0.1687, 0.0009], ["N", 0.1629, 0.6653, 0.0125], ["N", 0.3348, 0.0054, 0.0114], ["N", 0.1674, 0.1654, 0.0103], ["N", 0.3337, 0.5007, 0.0133], ["N", 0.497, 0.8345, 0.0124], ["N", 0.5056, 0.3372, 0.0124], ["N", 0.6689, 0.6689, 0.0126], ["N", 0.8326, 0.9997, 0.0131], ["N", 0.6678, 0.1657, 0.0119], ["N", 0.8344, 0.4996, 0.0121], ["N", 0.9994, 0.8324, 0.0127], ["N", 0.0032, 0.337, 0.0115], ["Ga", 0.1654, 0.6655, 0.0494], ["Ga", 0.3342, 0.0018, 0.049], ["Ga", 0.1674, 0.167, 0.0484], ["Ga", 0.3329, 0.4999, 0.0497], ["Ga", 0.4992, 0.8337, 0.0494], ["Ga", 0.5009, 0.3336, 0.0493], ["Ga", 0.6672, 0.6668, 0.0497], ["Ga", 0.8334, 0.0002, 0.0498], ["Ga", 0.6667, 0.1664, 0.0492], ["Ga", 0.834, 0.4997, 0.0491], ["Ga", 0.9996, 0.8331, 0.0497], ["Ga", 0.0012, 0.3347, 0.0488], ["N", 0.0, 0.5, 0.0616], ["N", 0.1667, 0.8333, 0.0616], ["N", 0.0, 0.0, 0.0616], ["N", 0.1667, 0.3333, 0.0616], ["N", 0.3333, 0.6667, 0.0616], ["N", 0.3333, 0.1667, 0.0616], ["N", 0.5, 0.5, 0.0616], ["N", 0.6667, 0.8333, 0.0616], ["N", 0.5, 0.0, 0.0616], ["N", 0.6667, 0.3333, 0.0616], ["N", 0.8333, 0.6667, 0.0616], ["N", 0.8333, 0.1667, 0.0616], ["Ga", 0.0, 0.5, 0.0988], ["Ga", 0.1667, 0.8333, 0.0988], ["Ga", 0.0, 0.0, 0.0988], ["Ga", 0.1667, 0.3333, 0.0988], ["Ga", 0.3333, 0.6667, 0.0988], ["Ga", 0.3333, 0.1667, 0.0988], ["Ga", 0.5, 0.5, 0.0988], ["Ga", 0.6667, 0.8333, 0.0988], ["Ga", 0.5, 0.0, 0.0988], ["Ga", 0.6667, 0.3333, 0.0988], ["Ga", 0.8333, 0.6667, 0.0988], ["Ga", 0.8333, 0.1667, 0.0988], ["N", 0.1667, 0.6667, 0.111], ["N", 0.3333, 1.0, 0.111], ["N", 0.1667, 0.1667, 0.111], ["N", 0.3333, 0.5, 0.111], ["N", 0.5, 0.8333, 0.111], ["N", 0.5, 0.3333, 0.111], ["N", 0.6667, 0.6667, 0.111], ["N", 0.8333, 1.0, 0.111], ["N", 0.6667, 0.1667, 0.111], ["N", 0.8333, 0.5, 0.111], ["N", 0.0, 0.8333, 0.111], ["N", 1.0, 0.3333, 0.111], ["Ga", 0.1667, 0.6667, 0.1482], ["Ga", 0.3333, 1.0, 0.1482], ["Ga", 0.1667, 0.1667, 0.1482], ["Ga", 0.3333, 0.5, 0.1482], ["Ga", 0.5, 0.8333, 0.1482], ["Ga", 0.5, 0.3333, 0.1482], ["Ga", 0.6667, 0.6667, 0.1482], ["Ga", 0.8333, 1.0, 0.1482], ["Ga", 0.6667, 0.1667, 0.1482], ["Ga", 0.8333, 0.5, 0.1482], ["Ga", 0.0, 0.8333, 0.1482], ["Ga", 1.0, 0.3333, 0.1482], ["N", 0.0, 0.5, 0.1604], ["N", 0.1667, 0.8333, 0.1604], ["N", 0.0, 0.0, 0.1604], ["N", 0.1667, 0.3333, 0.1604], ["N", 0.3333, 0.6667, 0.1604], ["N", 0.3333, 0.1667, 0.1604], ["N", 0.5, 0.5, 0.1604], ["N", 0.6667, 0.8333, 0.1604], ["N", 0.5, 0.0, 0.1604], ["N", 0.6667, 0.3333, 0.1604], ["N", 0.8333, 0.6667, 0.1604], ["N", 0.8333, 0.1667, 0.1604], ["Ga", 0.0, 0.5, 0.1976], ["Ga", 0.1667, 0.8333, 0.1976], ["Ga", 0.0, 0.0, 0.1976], ["Ga", 0.1667, 0.3333, 0.1976], ["Ga", 0.3333, 0.6667, 0.1976], ["Ga", 0.3333, 0.1667, 0.1976], ["Ga", 0.5, 0.5, 0.1976], ["Ga", 0.6667, 0.8333, 0.1976], ["Ga", 0.5, 0.0, 0.1976], ["Ga", 0.6667, 0.3333, 0.1976], ["Ga", 0.8333, 0.6667, 0.1976], ["Ga", 0.8333, 0.1667, 0.1976], ["N", 0.1667, 0.6667, 0.2098], ["N", 0.3333, 1.0, 0.2098], ["N", 0.1667, 0.1667, 0.2098], ["N", 0.3333, 0.5, 0.2098], ["N", 0.5, 0.8333, 0.2098], ["N", 0.5, 0.3333, 0.2098], ["N", 0.6667, 0.6667, 0.2098], ["N", 0.8333, 1.0, 0.2098], ["N", 0.6667, 0.1667, 0.2098], ["N", 0.8333, 0.5, 0.2098], ["N", 0.0, 0.8333, 0.2098], ["N", 1.0, 0.3333, 0.2098], ["H", 0.3333, 1.0, 0.2292], ["H", 0.1667, 0.1667, 0.2292], ["H", 0.3333, 0.5, 0.2292], ["H", 0.5, 0.8333, 0.2292], ["H", 0.6667, 0.6667, 0.2292], ["H", 0.6667, 0.1667, 0.2292], ["H", 0.8333, 0.5, 0.2292], ["H", 0.0, 0.8333, 0.2292], ["H", 1.0, 0.3333, 0.2292], ["O", 0.3161, 0.6499, 0.5692], ["O", 0.8474, 0.8875, 0.6112], ["O", 0.0319, 0.5325, 0.8772], ["Nb", 0.0819, 0.3037, 0.8181], ["O", 0.8155, 0.3545, 0.9179], ["Sc", 0.3885, 0.645, 0.8938], ["O", 0.1599, 0.92, 0.8794], ["O", 0.2636, 0.1824, 0.8766], ["Nb", 0.8238, 0.4841, 0.9406], ["O", 0.17, 0.1129, 0.7539], ["O", 0.7662, 0.1206, 0.8796], ["O", 0.8548, 0.15, 0.9662], ["Nb", 0.7809, 0.9853, 0.9476], ["O", 0.7048, 0.3286, 0.9651], ["Nb", 0.1629, 0.1757, 0.591], ["O", 0.0448, 0.8723, 0.7151], ["Nb", 0.2801, 0.0705, 0.9046], ["O", 0.9452, 0.9411, 0.9661], ["Sc", 0.0752, 0.0261, 0.8573], ["O", 0.7141, 0.8798, 0.6533], ["Sc", 0.8834, 0.0446, 0.635], ["O", 0.061, 0.8983, 0.8291], ["O", 0.1207, 0.1736, 0.8289], ["O", 0.6811, 0.3554, 0.5672], ["O", 0.9386, 0.8148, 0.661], ["O", 0.1607, 0.8368, 0.9656], ["O", 0.7236, 0.0711, 0.6188], ["Sc", 0.7629, 0.735, 0.6362], ["O", 0.2817, 0.5289, 0.6135], ["O", 0.4876, 0.0071, 0.9639], ["O", 0.6664, 0.0234, 0.927], ["O", 0.0499, 0.1847, 0.6148], ["O", 0.1541, 0.8436, 0.5677], ["Sc", 0.0826, 0.7836, 0.639], ["Nb", 0.0837, 0.9614, 0.6818], ["Nb", 0.1241, 0.8164, 0.8072], ["O", 0.3788, 0.4849, 0.9174], ["O", 0.987, 0.4623, 0.6154], ["O", 0.8478, 0.9367, 0.9178], ["Nb", 0.7604, 0.9534, 0.8866], ["O", 0.0238, 0.0192, 0.5677], ["Sc", 0.4813, 0.6416, 0.5928], ["O", 0.0222, 0.2689, 0.7842], ["O", 0.2294, 0.4856, 0.8217], ["O", 0.9879, 0.3006, 0.6645], ["Sc", 0.5736, 0.9278, 0.6434], ["Sc", 0.9741, 0.8392, 0.5878], ["O", 0.4719, 0.1707, 0.9137], ["Nb", 0.0393, 0.931, 0.7487], ["O", 0.9892, 0.3464, 0.8442], ["Sc", 0.8363, 0.5043, 0.5908], ["O", 0.8626, 0.9235, 0.8631], ["O", 0.4666, 0.3122, 0.655], ["Nb", 0.1204, 0.2612, 0.6855], ["Nb", 0.9502, 0.4345, 0.6508], ["O", 0.6358, 0.8203, 0.5691], ["O", 0.6361, 0.4535, 0.9313], ["Nb", 0.0081, 0.8276, 0.9475], ["Sc", 0.3357, 0.8296, 0.9466], ["O", 0.0349, 0.186, 0.8802], ["Nb", 0.5713, 0.2445, 0.6411], ["Sc", 0.0391, 0.1922, 0.7515], ["O", 0.99, 0.4969, 0.962], ["Sc", 0.1531, 0.741, 0.8941], ["O", 0.0698, 0.2869, 0.7181], ["Sc", 0.3074, 0.974, 0.5911], ["O", 0.9055, 0.9823, 0.7493], ["O", 0.2726, 0.4066, 0.6705], ["O", 0.2875, 0.7187, 0.8677], ["O", 0.5066, 0.8299, 0.61], ["O", 0.1975, 0.1484, 0.6965], ["O", 0.2679, 0.2298, 0.9224], ["O", 0.4947, 0.991, 0.5692], ["O", 0.0335, 0.809, 0.7744], ["O", 0.3353, 0.2998, 0.6089], ["Nb", 0.4458, 0.3883, 0.9418], ["O", 0.1716, 0.3082, 0.568], ["O", 0.5816, 0.7988, 0.8871], ["O", 0.8484, 0.6549, 0.9653], ["O", 0.498, 0.5179, 0.967], ["O", 0.304, 0.6655, 0.9669], ["O", 0.2101, 0.9395, 0.6641], ["O", 0.7641, 0.3641, 0.6569], ["O", 0.0064, 0.0779, 0.6671], ["O", 0.0193, 0.5216, 0.5696], ["O", 0.2993, 0.9277, 0.803], ["O", 0.4708, 0.1409, 0.6111], ["O", 0.3313, 0.1523, 0.569], ["O", 0.2592, 0.6645, 0.9186], ["Nb", 0.1566, 0.5611, 0.849], ["Sc", 0.3865, 0.4269, 0.6388], ["O", 0.7893, 0.1154, 0.567], ["O", 0.3975, 0.2347, 0.9644], ["O", 0.082, 0.3584, 0.9138], ["O", 0.1019, 0.6484, 0.8248], ["O", 0.2122, 0.7539, 0.6117], ["Sc", 0.5095, 0.3223, 0.5877], ["Nb", 0.6436, 0.9808, 0.5863], ["Nb", 0.2075, 0.3117, 0.8949], ["O", 0.1071, 0.9697, 0.9254], ["O", 0.9087, 0.6818, 0.6165], ["O", 0.2649, 0.4694, 0.8722], ["O", 0.197, 0.3617, 0.9646], ["O", 0.2987, 0.9073, 0.9156], ["O", 0.6654, 0.3995, 0.6144], ["Nb", 0.1746, 0.5886, 0.5957], ["O", 0.0535, 0.6147, 0.6613], ["O", 0.9678, 0.6726, 0.9232], ["O", 0.845, 0.661, 0.5681], ["O", 0.5009, 0.4979, 0.5704], ["Sc", 0.6071, 0.164, 0.9376], ["Sc", 0.9315, 0.3099, 0.8855], ["Sc", 0.1645, 0.4897, 0.9448], ["O", 0.6534, 0.8382, 0.9666], ["O", 0.5567, 0.5998, 0.6254], ["O", 0.1484, 0.9762, 0.6097], ["O", 0.5502, 0.0829, 0.6572]]}, "definitions": "The barrier for holes is the channel's valence edge less the insulator's, and that for electrons is the insulator's conduction edge less the channel's. By our own rule, the glass's valence edge passes over one filled level for every 20 anions, which in oxides usually puts it 0.2 to 0.7 eV under the highest, and with nitrogen can put it further. Its conduction edge passes over up to as many empty levels that are spread over fewer than ten atoms.", "run_times": ["r²SCAN and HSE06 on the channel's crystal (4 atoms): 11 s on 16 vCPUs (Intel Xeon).", "melt, quench and vibrations of the glass with PET-MAD, 6 runs (102 atoms): 2,188 to 2,890 s each on 4 vCPUs (AMD EPYC).", "r²SCAN relaxation of the glass in the DFT code, 6 runs (102 atoms): 242 to 482 s each on 16 vCPUs (AMD EPYC).", "levels of the glass in the DFT code, once with HSE06 and twice with dielectric-dependent PBE0, 6 runs (102 atoms): 262 to 445 s each on 16 vCPUs (AMD EPYC, Intel Xeon).", "melt and quench of the insulator on the channel with PET-MAD, 10 runs (285 atoms): 1,416 to 2,450 s each on 16 vCPUs (AMD EPYC).", "r²SCAN relaxation of the stack in the DFT code, 10 runs (375 atoms): 530 to 1,144 s each on 16 vCPUs (AMD EPYC, Intel Xeon)."]}